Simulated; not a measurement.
{"material": "amorphous Zn₆₇In₂₀Ga₁₃ oxide", "nominal_atomic_percent": {"Ga": 6.0, "In": 9.24, "O": 53.81, "Zn": 30.95}, "how_its_cells_were_made": "The learned potential PET-MAD-S 1.6 cooled 6 melts of about 102 atoms (starting temperature 2800 to 3300 K) at 61 to 73 K/ps, with its pressure corrected to DFT's, to 45% of their starting temperature, and then to 300 K in a few ps. VASP, in r²SCAN+rVV10 without spin, then relaxed each glass's atoms and volume at 0 K. Springs kept the hot anions from pairing. So fast a quench leaves more disorder than a real glass has, and the composition may really crystallise or unmix.", "cell": "Number 1 of 6. One cell's values scatter about the glass's.", "atoms_in_the_cell": {"Ga": 6, "In": 10, "O": 56, "Zn": 32}, "structure": {"method": "A learned potential's quench, last relaxed in r²SCAN+rVV10 by our DFT code.", "cubic_cell_side_angstrom": 10.941, "positions_angstrom": {"Ga": [[3.88, 3.42, 8.14], [9.21, 8.38, 8.09], [4.77, 0.04, 0.99], [1.41, 2.82, 2.53], [8.07, 0.06, 4.99], [6.64, 8.5, 1.68]], "In": [[2.73, 8.52, 7.6], [1.23, 3.19, 6.17], [6.44, 1.36, 9.78], [6.66, 3.34, 6.88], [1.33, 3.87, 9.88], [4.28, 3.08, 4.46], [6.13, 8.96, 9.36], [2.48, 5.81, 1.99], [4.96, 10.54, 3.83], [1.99, 9.29, 2.09]], "O": [[7.98, 2.37, 8.7], [0.03, 9.4, 3.21], [8.05, 1.48, 6.18], [6.14, 3.89, 4.92], [3.7, 7.3, 6.02], [8.64, 0.92, 3.48], [4.5, 1.17, 5.2], [0.85, 4.61, 2.65], [10.33, 3.62, 10.66], [8.71, 4.25, 2.26], [0.37, 0.87, 10.4], [8.47, 4.41, 6.98], [4.53, 7.76, 8.68], [9.8, 7.95, 9.76], [6.21, 10.37, 10.9], [6.66, 6.74, 5.65], [1.78, 6.91, 8.65], [9.5, 6.55, 4.37], [6.57, 6.74, 2.64], [10.47, 3.31, 4.77], [8.99, 9.51, 5.56], [2.47, 2.27, 8.86], [2.35, 2.96, 0.92], [4.6, 1.56, 10.73], [5.26, 2.19, 7.94], [5.05, 9.24, 2.16], [8.1, 5.03, 10.06], [1.19, 5.67, 0.18], [7.39, 8.08, 7.92], [1.1, 8.76, 5.98], [2.91, 10.06, 3.93], [1.09, 1.07, 6.4], [9.92, 7.13, 6.97], [1.48, 9.88, 8.6], [9.5, 6.74, 1.38], [3.43, 4.48, 9.62], [5.46, 4.9, 7.87], [3.56, 10.39, 7.0], [2.29, 2.41, 4.08], [1.19, 5.35, 5.7], [5.84, 4.31, 0.39], [2.04, 7.47, 3.1], [9.72, 10.19, 8.2], [6.68, 7.56, 0.02], [6.57, 10.76, 8.24], [2.96, 10.71, 0.96], [6.42, 10.16, 5.25], [3.29, 3.76, 6.39], [3.82, 6.63, 0.68], [0.62, 8.85, 0.55], [3.92, 5.08, 3.64], [0.25, 4.09, 7.99], [8.16, 9.47, 1.96], [10.83, 1.82, 2.22], [7.99, 1.76, 0.5], [5.66, 0.95, 2.39]], "Zn": [[7.73, 3.71, 0.69], [2.55, 8.3, 4.75], [10.42, 8.27, 4.92], [8.39, 6.11, 2.85], [9.28, 2.92, 6.1], [2.56, 0.51, 5.24], [0.66, 7.31, 10.27], [5.33, 6.73, 7.12], [7.23, 8.55, 5.96], [6.31, 4.99, 9.52], [0.08, 9.99, 9.95], [8.51, 6.1, 6.07], [5.58, 6.11, 1.07], [2.35, 0.58, 8.08], [3.05, 5.6, 5.4], [8.5, 6.83, 10.64], [8.41, 0.6, 7.93], [3.4, 6.44, 9.75], [9.92, 1.8, 0.26], [9.29, 3.92, 8.9], [2.23, 1.18, 10.81], [9.93, 8.59, 1.69], [10.41, 0.17, 3.03], [9.32, 2.76, 3.23], [5.26, 0.36, 6.88], [7.49, 0.42, 1.83], [5.79, 5.74, 4.2], [0.51, 6.04, 7.41], [10.89, 5.26, 4.24], [10.44, 5.01, 1.13], [0.27, 10.26, 6.93], [4.16, 3.37, 0.28]]}}, "density": {"method": "The volume that VASP's r²SCAN+rVV10 gave after the learned potential's quench.", "known_error": "It was 4% from the measured density (root mean square) in 45 oxide glasses and dense films.", "g_per_cm3": 5.77}, "thermal_conductivity": {"method": "Calculated by the harmonic theory of Allen and Feldman, in r²SCAN+rVV10 without spin, by our plane-wave PAW DFT code. That relaxed the cell's atoms again at its volume, to 0.003 eV/Å, and found its force constants by perturbation theory, at 500 eV and Γ. They were interpolated to 4×4×4 wavevectors, with the long-ranged forces of the Born charges. A mode's diffusivity sums its couplings to the others by the heat flux, and we gave that sum's delta function a Gaussian's standard deviation of 0.91 meV, which is four spacings of the lower half of the modes. The modes have Bose–Einstein statistics, and the structure is frozen at every temperature. Anharmonicity, the long free paths of sound waves, any electrons' heat and a film's interfaces are left out.", "known_error": "It usually reads low, and it failed its check on films. For about 55 bulk oxide glasses at room temperature, it gave a median 0.8 of the measured value, and 0.65 to 1.1 for eight in ten. About a quarter of those were measured as diffusivities, which we multiplied by our own heat capacities. For 19 oxide and nitride films the median was 0.8 too, but that range was 0.5 to 1.6, and it predicted the changes between one laboratory's films no better than assuming none. In–Zn and In–Ga–Zn oxides read 0.45 to 0.75, and no oxide of Hf or Zr could be checked. Other temperatures are nearly unchecked, and the cold values can be much lower still, as Si₃N₄'s was at 100 K.", "at_300_k_w_per_m_k": 0.775, "along_x_y_and_z_at_300_k_w_per_m_k": [0.791, 0.788, 0.747], "by_temperature_w_per_m_k": {"100 K": 0.466, "150 K": 0.593, "200 K": 0.678, "250 K": 0.736, "300 K": 0.775, "400 K": 0.823, "500 K": 0.848, "600 K": 0.863}}, "dielectric_response": {"method": "Perturbation theory in r²SCAN+rVV10 by our DFT code, on a shifted 2×2×2 mesh, with the ions' part from the harmonic modes at Γ. One soft mode can dominate that part in a cell.", "known_error": "These weren't themselves checked against measurements. In 356 oxide cells both constants were a median 2% above those of a method in VASP, whose static constant erred by about 25% against measured oxides. That one was 1.6 to 1.8 times too high for five of nine films with much La or Zr, and only 0.4 to 0.6 of the four highest measured constants, those of Nb₂O₅, SrTa₂O₆, LaLuO₃ and a bismuth borate.", "electronic_dielectric_constant": 4.23, "static_dielectric_constant": 12.2, "mean_born_charges_e": {"Ga": 2.85, "In": 3.16, "O": -2.06, "Zn": 2.08}}, "run_times": ["r²SCAN+rVV10 relaxation, perturbation theory with a field and Allen–Feldman sums in our DFT code (104 atoms): 662 s on 16 vCPUs (AMD EPYC)."]}